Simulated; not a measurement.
{"formula": "LiSrTa2O6(OH)", "space_group": "Ama2", "property": "piezoelectric response", "method": {"name": "r²SCAN, from the Berry phases and stresses of strained cells, the Born charges and the vibrations at Γ, at 0 K", "program": "dft", "known_error": "In our tests of r²SCAN on three crystals like wurtzite, d₃₃ was 2 to 20% from the measured one, and a soft crystal's coefficients, or those whose electrons' and atoms' parts largely cancel, can be much further off."}, "notes": ["The values leave out spin–orbit coupling.", "The remaining notes are on the crystal's structure and ground state.", "The gap in r²SCAN is typically 20 to 30% too narrow, by our tests."], "values": {"largest_longitudinal_e_C_per_m2": null, "largest_longitudinal_d_pC_per_N": null, "largest_shear_d_pC_per_N": null, "size_of_hydrostatic_d_pC_per_N": null, "largest_longitudinal_g_mV_m_per_N": null, "largest_thickness_coupling_k2_percent": null, "largest_shear_thickness_coupling_k2_percent": null, "largest_clamped_film_e31f_C_per_m2": null, "largest_harvesting_figure_GPa": null, "e_C_per_m2": null, "d_pC_per_N": null}, "structure": {"cell": {"a": 5.562, "b": 5.531, "c": 18.736}, "sites": [["Li", "4a", 0, 0, 0], ["Sr", "4b", 0.25, 0.2483, 0.2437], ["Ta", "4b", 0.25, 0.2489, 0.6316], ["Ta", "4b", 0.25, 0.2478, 0.8587], ["O", "4a", 0, 0, 0.1239], ["O", "4a", 0, 0, 0.346], ["O", "4a", 0, 0, 0.6433], ["O", "4a", 0, 0, 0.8323], ["O", "4b", 0.25, 0.2054, 0.9539], ["O", "4b", 0.25, 0.2311, 0.5242], ["O", "4b", 0.25, 0.2863, 0.7351], ["H", "4b", 0.25, 0.0777, 0.4992]], "relaxed_in": "r²SCAN", "starting_structure": "a calculated one from the Materials Cloud three-dimensional crystals database, as copied in the data set Massive Atomic Diversity"}, "ground_state": {"method": "r²SCAN", "program": "dft", "energy_above_hull_meV_per_atom": 19, "magnetic_order": "none"}, "notes_on_the_results": {"notes": ["No reliable coefficients were found. A vibration at Γ is imaginary, at 50i cm⁻¹, so in r²SCAN the crystal would distort, unless zero-point motion or heat holds it. The response to a strain is given only at a minimum. That vibration's kinetic energy is 97% O. Moving the atoms along the vibration at 50i cm⁻¹ would lower the space group to Cc."]}, "run_times": {"this_property": ["r²SCAN DFPT Γ-point phonons, permittivity and Born charges with their ground state (24 atoms, 75 k-points, further k-points of its own for the field's response): 1.7 min on 16 vCPUs (AMD EPYC)."]}}